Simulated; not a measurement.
{"formula": "Ga2AsP", "space_group": "R3m", "property": "Bader charges", "method": {"name": "r²SCAN, with Bader's analysis of the density", "program": "our DFT code", "known_error": "In our tests on over 100 crystals, our DFT code's and VASP's mean charges of an element differed by 0.01 e in the median, and by about 0.3 e at most, in perchlorates, where our DFT code's match a calculation with all the electrons."}, "notes": ["Sites are numbered by element in the order of the structure's list, and are given only where an element's atoms differ by 0.05 e or more.", "A Bader charge is not an oxidation state: in a salt it's usually smaller, and in an alloy it also counts how the atoms share the space.", "Our own script averages the atoms' charges, and gives any maximum of the density on a bond between two like atoms of a non-metal or metalloid to those atoms.", "The remaining notes are on the crystal's structure and ground state.", "The gap in r²SCAN is typically 20 to 30% too narrow, by our tests."], "caution": "The crystal's structure or ground state is in some doubt; see the notes after the results.", "structure": {"cell": {"a": 3.93, "c": 19.261}, "sites": [["Ga", "3a", 0, 0, 0], ["Ga", "3a", 0, 0, 0.4952], ["As", "3a", 0, 0, 0.6224], ["P", "3a", 0, 0, 0.1226]], "relaxed_in": "r²SCAN", "starting_structure": "a calculated one from the Materials Project"}, "values": {"mean_charges_e": {"Ga": 0.84, "As": -0.78, "P": -0.9}, "charges_of_unlike_sites_e": {"Ga1": 0.8, "Ga2": 0.88}, "mean_basin_volumes_Å3": {"Ga": 15.7, "As": 27.9, "P": 26.6}}, "ground_state": {"method": "r²SCAN", "program": "our DFT code", "energy_above_hull_meV_per_atom": 10, "magnetic_order": "none"}, "notes_on_the_results": {"notes": ["The remaining notes are on the crystal's structure and ground state.", "Another structure of this formula, one from Alexandria in space group I-42d, lies 6 meV per atom below the crystal."]}, "run_times": {"this_property": ["Our DFT code, r²SCAN single point with Bader charges (4 atoms, 500 k-points): 8 s on 4 vCPUs (AMD EPYC)."]}}